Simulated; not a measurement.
{"formula": "NbS2Br2", "space_group": "P-1", "property": "electric field gradients and quadrupole couplings", "method": {"name": "r²SCAN+rVV10", "program": "dft", "known_error": "In our tests on 74 crystals, 83 quadrupole couplings of various elements lay typically 10% from the measured ones, and within 25% four times in five, though small ones can be far off."}, "notes": ["The gradients are for atoms at rest. Vzz is the tensor's principal value of largest size. A coupling is the size of eQVzz/h, for the isotope's tabulated quadrupole moment Q (Stone, IAEA, INDC(NDS)-0833, 2021). A site's number counts its element's sites in the structure's order.", "The remaining notes are on the crystal's structure and ground state.", "The gap in r²SCAN+rVV10 is typically 20 to 30% too narrow, by our tests."], "caution": "Some of these results are doubtful; see the notes after them.", "values": {"sites": {"Nb": {"Vzz_1e21_V_per_m2": 6.77, "asymmetry": 0.19, "isotope": "93Nb", "quadrupole_coupling_size_MHz": 52.4, "highest_NQR_line_MHz": 8.7}, "S1": {"Vzz_1e21_V_per_m2": 18.0, "asymmetry": 0.17, "isotope": "33S", "quadrupole_coupling_size_MHz": 30.2, "highest_NQR_line_MHz": 15.2}, "S2": {"Vzz_1e21_V_per_m2": 18.7, "asymmetry": 0.16, "isotope": "33S", "quadrupole_coupling_size_MHz": 31.4, "highest_NQR_line_MHz": 15.8}, "Br1": {"Vzz_1e21_V_per_m2": -26.1, "asymmetry": 0.77, "Vzz_axis": "at 88° to its shortest bond (to Nb)", "isotope": "79Br", "quadrupole_coupling_size_MHz": 195, "highest_NQR_line_MHz": 107}, "Br2": {"Vzz_1e21_V_per_m2": -25.5, "asymmetry": 0.8, "Vzz_axis": "at 88° to its shortest bond (to Nb)", "isotope": "79Br", "quadrupole_coupling_size_MHz": 190, "highest_NQR_line_MHz": 105}}}, "structure": {"cell": {"a": 6.562, "b": 6.569, "c": 7.264, "alpha": 89.91, "beta": 67.38, "gamma": 60.47}, "sites": [["Nb", "2i", 0.1269, 0.1244, 0.4991], ["S", "2i", 0.1466, 0.9406, 0.1879], ["S", "2i", 0.2009, 0.7604, 0.6344], ["Br", "2i", 0.2446, 0.4179, 0.2647], ["Br", "2i", 0.348, 0.1792, 0.7353]], "relaxed_in": "r²SCAN+rVV10", "starting_structure": "a calculated one from the Materials Project"}, "ground_state": {"method": "r²SCAN+rVV10", "program": "dft", "energy_above_hull_meV_per_atom": 0, "magnetic_order": "none"}, "notes_on_the_results": {"notes": ["By Löwdin's projections, Br1's p orbital along the axis of Vzz holds 1.93 electrons, and the two across it 1.71 each on average; Br2's p orbital along the axis of Vzz holds 1.92 electrons, and the two across it 1.70 each on average. These counts move charge from anions to cations, so they compare only between sites with like neighbours, and to about 0.03 electron. In our tests such counts followed large changes of a gradient, but not always those of about 10%.", "Where the asymmetry is near 1, Vzz's sign and axis say little."]}, "run_times": {"this_property": ["r²SCAN+rVV10 single point with electric field gradients (10 atoms, 180 k-points): 8 s on 16 vCPUs (AMD EPYC).", "r²SCAN+rVV10 single point (10 atoms, 180 k-points): 12 s on 16 vCPUs (AMD EPYC).", "Together these used 5.3 vCPU-minutes."]}}